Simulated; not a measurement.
{"material": "amorphous SiO₂/largely crystalline HfO₂ with an oxide layer of 75% Ti and 25% Pm", "family": "dipole layers between amorphous silica and largely crystalline hafnia", "design": {"dopant": "Ti", "codopant": "Pm", "share": 25}, "added_cations_1e14_per_cm2": {"Pm": 1.81, "Ti": 5.44}, "method": "Learned potentials made this structure. NEP89 quenched the two films, and PET-MAD relaxed them, and then, with every mass set to 25 u, melted the middle of the stack at 5000 K, held it at 3200 K for 4.5 ps, cooled it to 1400 K in 9 ps and then to 100 K, and relaxed it. r²SCAN in our DFT code at 500 eV (PAW, Γ point, dipole correction) then relaxed it for up to 12 steps, towards 0.12 eV/Å. Atoms tagged 0 stayed where the potentials put them, and those tagged 2 moved as one body. The undoped stacks' and crystalline oxides' values were calculated beforehand in our DFT code, with the same PAW files. A threshold shift is the vacuum step of a blank, which is the same stack with a layer of HfO₂, less this stack's. The learned potential is poor for open 4f shells, so it melted La in place of Pm, and only the DFT relaxation tells the two apart. There Pm is trivalent, with its 4f electrons held in the core, so their levels are left out of the gap.", "check_against_measurements": "This method missed its check: for six elements, differences between mean shifts were 0.32 V off, where 0.25 was allowed and predicting no change gives 0.44. That supports a large change's direction, and not its size. The other quantities are unchecked. No measured shift was compared for Pm. Measured with Ti alone, in other stacks: about +0.25 V for 1 nm of its oxide (Maeng et al., Applied Physics Letters 96, 082905, 2010).", "limits": "There is no silicon channel, gate metal or fixed charge, and the layer was put at the interface by hand. The potentials have no explicit long-range electrostatics. PET-MAD's energies favour large dipoles more than r²SCAN's do, so it probably exaggerates differences between layers. The slab's free faces can set its gap. The melt's height is fixed by an assumed volume for each oxide, which the added thickness mostly repeats.", "note": "This is one small glass. Its step scatters from glass to glass by 0.6 to 1.2 V, depending on the layer, so only the mean of many is a prediction. A state's shares are as our DFT code divides it among the atoms, and another division would give other shares.", "caution": "Some of these results are doubtful; see the notes after them.", "zero_of_the_shifts": "The blank only adds HfO₂ to HfO₂, which should shift nothing, yet its vacuum step lies 0.26 ± 0.05 V from that of the stack with no layer, for an unknown cause. So the zero of these shifts is unsure by about that much, and those from the blank were mostly more negative than the measured ones. This layer's mean shift is negative from the blank and positive from the stack with no layer, so the calculation doesn't show which way it moves a threshold.", "threshold_shift_of_all_cells_V": {"mean": -0.133, "standard_error": 0.073, "cells": 127, "mean_from_the_stack_with_no_layer": 0.135}, "r2SCAN": {"vacuum_step_hafnia_less_silica_eV": -0.865, "slab_gap_eV": 3.019, "highest_filled_state_shares": {"O": 0.95, "Si": 0.0, "Hf": 0.05, "Ti": 0.0, "Pm": 0.0}, "lowest_empty_state_shares": {"O": 0.19, "Si": 0.01, "Hf": 0.01, "Ti": 0.79, "Pm": 0.0}, "threshold_shift_V": -0.411, "largest_force_left_eV_per_angstrom": 0.117, "dopants": {"Pm": {"effective_coordination_number": 5.58, "oxygen_bond_angstrom": 2.399, "share_of_its_oxygens_on_Si": 0.18, "share_of_its_oxygens_on_Hf": 0.73}, "Ti": {"effective_coordination_number": 4.2, "oxygen_bond_angstrom": 1.864, "share_of_its_oxygens_on_Si": 0.24, "share_of_its_oxygens_on_Hf": 0.62}}, "Si_O_Si_bridges": 45, "oxygens_on_one_Si": 6, "O_O_bonds": 0}, "structure_from_the_learned_potentials": {"cell_angstrom": [10.5, 10.5, 29.0], "elements": "O O O O O O Si O Si Si Si O O O O O Si Si Si O O O O O O Si Si Si O O O Si O O O O Si O O O O Si O O O O Si Si O O Si Si O O Si O O O O O Si Si Si Si O O O Si O O O Si O O Hf O O Hf Hf Hf O O O Hf O O O O Hf O O O Hf O O Hf O O O O Hf O Hf O O Hf O O O O O O Hf Hf Hf O Hf Hf O O O Hf Hf O Hf O O O Hf O Hf O O O O O O O O Hf Hf O O Hf O Ti O Ti O O O O Pm O Ti O O O Pm Ti Ti Ti O O O O O", "tags": "01000110010010111010110110011101111010000110111101110000110000011010101022221112112112212212212122211122122221112211111112221112121121212122221111111111111111111111111", "positions_angstrom": [[2.609, 7.785, 8.23], [5.913, 5.579, 11.343], [5.663, 5.964, 8.447], [4.306, 8.141, 6.282], [8.296, 1.01, 6.119], [6.659, 7.672, 12.381], [8.172, 2.687, 12.548], [8.242, 5.737, 7.442], [5.286, 4.387, 8.381], [9.731, 4.863, 11.567], [10.488, 8.053, 6.396], [6.395, 3.799, 7.372], [3.931, 2.199, 14.549], [2.153, 3.563, 5.662], [5.287, 3.619, 9.788], [1.491, 9.959, 9.044], [2.166, 4.915, 11.56], [8.825, 5.439, 5.956], [1.322, 8.333, 9.023], [3.838, 4.085, 7.719], [4.924, 0.516, 10.471], [3.058, 6.266, 11.649], [0.274, 1.742, 5.952], [7.378, 3.56, 11.439], [5.366, 10.43, 13.072], [6.728, 1.001, 6.449], [0.624, 3.317, 6.196], [4.251, 10.464, 11.847], [7.557, 7.022, 9.781], [9.919, 10.168, 10.518], [6.477, 1.127, 8.077], [5.903, 0.122, 9.239], [0.68, 5.369, 12.077], [7.278, 10.171, 10.022], [2.595, 3.723, 12.569], [6.797, 8.0, 7.466], [0.716, 3.538, 9.363], [1.538, 8.068, 5.878], [9.853, 0.628, 8.146], [2.889, 5.972, 6.207], [6.051, 10.086, 6.025], [2.415, 7.787, 11.858], [0.828, 1.968, 9.789], [4.785, 4.361, 5.302], [3.219, 1.151, 12.28], [1.98, 4.328, 10.045], [3.664, 2.565, 12.982], [0.299, 0.476, 9.423], [9.567, 6.902, 5.658], [9.897, 4.214, 10.091], [8.449, 10.497, 11.117], [7.18, 6.585, 11.303], [9.976, 4.324, 5.626], [4.895, 9.647, 8.347], [7.15, 6.618, 8.259], [6.222, 2.207, 5.465], [1.834, 7.83, 13.38], [1.35, 7.865, 10.585], [7.487, 4.775, 5.193], [0.604, 3.731, 7.75], [3.409, 4.463, 6.185], [5.507, 8.925, 7.028], [6.265, 3.812, 5.751], [5.849, 3.975, 11.254], [3.498, 9.018, 11.679], [0.049, 7.833, 8.048], [9.525, 3.69, 12.753], [2.859, 7.511, 6.647], [8.604, 5.969, 11.795], [9.984, 9.557, 6.047], [8.66, 1.522, 11.572], [9.77, 0.587, 6.54], [8.799, 3.6, 21.793], [1.806, 8.851, 21.8], [7.05, 10.264, 22.278], [3.55, 1.205, 23.807], [0.066, 4.697, 20.138], [3.628, 0.75, 18.407], [1.89, 3.561, 19.64], [5.301, 2.352, 23.381], [2.371, 2.342, 17.48], [3.355, 0.253, 16.198], [3.555, 8.896, 23.758], [6.934, 0.84, 18.476], [8.74, 7.404, 17.976], [1.802, 6.129, 21.99], [7.052, 6.455, 23.802], [1.761, 5.149, 14.886], [7.051, 5.014, 22.277], [1.802, 3.601, 21.796], [5.098, 5.192, 15.24], [5.304, 3.598, 21.794], [3.551, 10.264, 22.282], [9.371, 4.072, 15.65], [8.801, 8.849, 21.796], [8.938, 7.109, 15.838], [0.053, 6.455, 23.805], [5.3, 0.877, 21.993], [7.052, 1.206, 23.803], [7.054, 4.735, 20.121], [0.036, 5.997, 18.425], [0.208, 7.521, 19.674], [8.8, 2.352, 23.378], [3.553, 3.647, 23.752], [7.022, 7.476, 19.915], [1.804, 7.6, 23.382], [1.802, 0.879, 21.992], [0.051, 1.207, 23.805], [3.553, 6.453, 23.803], [3.599, 10.045, 20.17], [3.421, 7.596, 19.513], [5.596, 4.61, 18.006], [0.051, 10.266, 22.281], [3.552, 5.014, 22.276], [8.747, 8.712, 19.659], [5.248, 2.054, 18.095], [5.246, 3.449, 19.662], [7.044, 6.054, 18.451], [8.822, 4.888, 18.244], [8.173, 2.335, 17.817], [3.56, 4.665, 20.151], [5.302, 7.601, 23.378], [1.802, 2.352, 23.38], [0.051, 8.897, 23.756], [5.201, 8.533, 19.622], [5.544, 7.371, 17.835], [3.425, 2.197, 19.822], [8.801, 0.876, 21.99], [1.876, 8.735, 19.771], [5.3, 8.849, 21.794], [5.211, 7.076, 15.907], [7.086, 9.995, 20.112], [5.302, 6.126, 21.988], [0.06, 2.211, 19.311], [7.049, 8.898, 23.753], [5.278, 10.007, 18.238], [7.052, 3.648, 23.754], [3.18, 7.009, 15.934], [0.048, 3.648, 23.752], [0.051, 5.016, 22.278], [8.802, 7.601, 23.381], [8.802, 6.128, 21.991], [10.452, 10.01, 20.149], [8.709, 3.345, 19.588], [7.518, 2.463, 13.947], [0.054, 4.292, 14.464], [10.095, 6.257, 14.428], [10.483, 0.579, 18.435], [8.16, 9.769, 12.509], [8.796, 10.216, 18.238], [6.208, 0.911, 15.948], [6.996, 2.183, 20.009], [3.378, 4.356, 16.369], [7.263, 6.106, 16.236], [4.866, 0.318, 15.083], [1.152, 2.716, 14.862], [8.052, 8.52, 14.854], [5.031, 3.167, 12.356], [7.085, 3.447, 15.971], [1.758, 1.459, 15.983], [1.544, 6.919, 15.03], [6.89, 9.018, 13.545], [0.436, 7.121, 16.631], [1.738, 10.225, 18.395], [5.406, 8.853, 14.957], [0.244, 0.765, 16.597], [1.679, 4.893, 18.093]]}, "structure_after_r2SCAN": {"cell_angstrom": [10.5, 10.5, 29.0], "elements": "O O O O O O Si O Si Si Si O O O O O Si Si Si O O O O O O Si Si Si O O O Si O O O O Si O O O O Si O O O O Si Si O O Si Si O O Si O O O O O Si Si Si Si O O O Si O O O Si O O Hf O O Hf Hf Hf O O O Hf O O O O Hf O O O Hf O O Hf O O O O Hf O Hf O O Hf O O O O O O Hf Hf Hf O Hf Hf O O O Hf Hf O Hf O O O Hf O Hf O O O O O O O O Hf Hf O O Hf O Ti O Ti O O O O Pm O Ti O O O Pm Ti Ti Ti O O O O O", "tags": "01000110010010111010110110011101111010000110111101110000110000011010101022221112112112212212212122211122122221112211111112221112121121212122221111111111111111111111111", "positions_angstrom": [[2.609, 7.785, 8.23], [5.902, 5.536, 11.378], [5.663, 5.964, 8.447], [4.306, 8.141, 6.282], [8.296, 1.01, 6.119], [6.594, 7.735, 12.213], [8.223, 2.663, 12.431], [8.242, 5.737, 7.442], [5.286, 4.387, 8.381], [9.727, 4.912, 11.468], [10.488, 8.053, 6.396], [6.395, 3.799, 7.372], [3.63, 2.259, 14.518], [2.153, 3.563, 5.662], [5.249, 3.62, 9.788], [1.499, 9.976, 9.012], [2.166, 4.966, 11.439], [8.825, 5.439, 5.956], [1.317, 8.35, 9.001], [3.838, 4.085, 7.719], [4.916, 0.574, 10.426], [3.07, 6.308, 11.542], [0.274, 1.742, 5.952], [7.342, 3.496, 11.369], [5.275, 10.445, 12.991], [6.728, 1.001, 6.449], [0.624, 3.317, 6.196], [4.18, 10.509, 11.759], [7.569, 7.002, 9.763], [9.923, 10.107, 10.487], [6.477, 1.127, 8.077], [5.905, 0.119, 9.23], [0.679, 5.442, 11.899], [7.267, 10.14, 10.015], [2.551, 3.766, 12.447], [6.797, 8.0, 7.466], [0.703, 3.53, 9.346], [1.538, 8.068, 5.878], [9.853, 0.628, 8.146], [2.889, 5.972, 6.207], [6.051, 10.086, 6.025], [2.394, 7.811, 11.788], [0.802, 1.967, 9.802], [4.785, 4.361, 5.302], [3.146, 1.186, 12.203], [1.986, 4.338, 9.948], [3.569, 2.601, 12.935], [0.296, 0.47, 9.422], [9.567, 6.902, 5.658], [9.865, 4.231, 10.008], [8.459, 10.465, 11.088], [7.144, 6.562, 11.263], [9.976, 4.324, 5.626], [4.895, 9.647, 8.347], [7.15, 6.618, 8.259], [6.222, 2.207, 5.465], [1.815, 7.842, 13.294], [1.305, 7.881, 10.549], [7.487, 4.775, 5.193], [0.604, 3.731, 7.75], [3.409, 4.463, 6.185], [5.507, 8.925, 7.028], [6.265, 3.812, 5.751], [5.814, 3.932, 11.261], [3.449, 9.064, 11.574], [0.049, 7.833, 8.048], [9.541, 3.706, 12.612], [2.859, 7.511, 6.647], [8.557, 5.953, 11.775], [9.984, 9.557, 6.047], [8.719, 1.506, 11.459], [9.77, 0.587, 6.54], [8.454, 3.13, 21.37], [1.461, 8.381, 21.377], [6.704, 9.795, 21.856], [3.204, 0.735, 23.384], [-0.261, 4.216, 19.719], [3.272, 0.324, 18.048], [1.571, 3.109, 19.21], [4.956, 1.882, 22.958], [2.054, 2.025, 17.191], [3.052, 0.019, 15.801], [3.21, 8.426, 23.335], [6.597, 0.412, 17.972], [8.439, 6.934, 17.641], [1.457, 5.66, 21.568], [6.707, 5.986, 23.38], [1.671, 5.035, 14.748], [6.706, 4.545, 21.854], [1.457, 3.132, 21.373], [4.761, 4.968, 14.86], [4.959, 3.128, 21.371], [3.206, 9.794, 21.859], [9.275, 4.441, 15.588], [8.456, 8.379, 21.374], [8.788, 6.667, 15.533], [-0.292, 5.986, 23.382], [4.955, 0.408, 21.57], [6.706, 0.736, 23.38], [6.662, 4.277, 19.735], [-0.302, 5.52, 18.058], [-0.108, 7.026, 19.324], [8.455, 1.883, 22.955], [3.208, 3.177, 23.329], [6.702, 7.039, 19.579], [1.458, 7.13, 22.96], [1.457, 0.409, 21.569], [-0.294, 0.737, 23.382], [3.208, 5.984, 23.38], [3.262, 9.574, 19.75], [3.105, 7.139, 19.104], [5.321, 4.152, 17.558], [-0.294, 9.796, 21.858], [3.207, 4.545, 21.854], [8.413, 8.289, 19.254], [4.869, 1.617, 17.719], [4.921, 2.98, 19.263], [6.72, 5.648, 18.13], [8.424, 4.424, 17.924], [7.866, 1.941, 17.393], [3.241, 4.208, 19.688], [4.957, 7.132, 22.956], [1.456, 1.882, 22.958], [-0.294, 8.427, 23.333], [4.87, 8.118, 19.209], [5.262, 6.951, 17.487], [3.083, 1.723, 19.494], [8.456, 0.406, 21.567], [1.541, 8.249, 19.339], [4.955, 8.38, 21.371], [5.029, 6.779, 15.532], [6.734, 9.549, 19.641], [4.957, 5.657, 21.565], [-0.295, 1.738, 18.905], [6.704, 8.428, 23.33], [4.908, 9.578, 17.777], [6.706, 3.179, 23.332], [3.026, 6.91, 15.767], [-0.297, 3.178, 23.329], [-0.294, 4.546, 21.855], [8.457, 7.132, 22.959], [8.457, 5.658, 21.568], [10.115, 9.548, 19.718], [8.373, 2.869, 19.209], [7.624, 2.411, 13.851], [0.011, 4.291, 14.327], [10.11, 6.242, 14.078], [10.162, 0.13, 18.008], [8.155, 9.8, 12.511], [8.485, 9.784, 17.791], [6.105, 0.533, 15.71], [6.67, 1.716, 19.565], [3.229, 4.055, 16.171], [6.982, 5.76, 15.868], [4.694, -0.034, 14.901], [0.808, 2.614, 14.641], [7.869, 8.209, 14.712], [5.003, 3.122, 12.372], [7.028, 3.323, 15.782], [1.492, 1.252, 15.632], [1.419, 6.848, 14.893], [6.854, 8.982, 13.468], [0.22, 6.908, 16.422], [1.407, 9.768, 17.97], [5.208, 8.634, 14.669], [0.012, 0.463, 16.184], [1.356, 4.494, 17.691]]}, "notes_on_the_results": {"known_limit": "Where our DFT code holds a lanthanide's 4f shell in the core, it uses pslibrary's PAW files with an added f projector. That projector was set by agreement with VASP, so a repeat in VASP isn't wholly independent. "}, "run_times": ["melt and quench of 2 cells with the learned potential PET-MAD, 64 runs (167 atoms): 2,032 to 8,424 s each on 4 vCPUs (AMD EPYC, Intel Xeon).", "r²SCAN relaxation in our DFT code, 128 runs (167 atoms): 123 to 1,285 s each on 16 vCPUs (AMD EPYC, Intel Xeon).", "HSE06 single point in our DFT code, 4 runs (167 atoms): 502 to 1,219 s each on 16 vCPUs (AMD EPYC, Intel Xeon)."]}